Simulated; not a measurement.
{"reaction": "Sn(OMe)4 → Sn(OMe)3 + OMe", "what": "Loss of OMe from tetramethoxotin as a radical, in the gas", "ligands": {"OMe": "methoxo"}, "about": "Each species is calculated as one uncharged molecule in vacuum, in its lowest form found, whatever its form in a real solid, liquid or vapour. Molecules are chosen to fill series, and some have never been made.", "series": ["Loss of OMe from M(OMe)4 as a radical, in the gas", "Loss of X from SnX4 as a radical, in the gas", "Loss of OMe from Sn(OMe)Z3 as a radical, in the gas", "Loss of OMe from Sn(OMe)ₙMe₄₋ₙ as a radical, in the gas"], "method": {"program": "The DFT code, in Gaussian basis sets, with all electrons and scalar relativity (X2C).", "structures": "Shapes, conformers and spins were searched with the learned potential OrbMol-v2. The lowest few of each spin were then relaxed in PBE0-D3(BJ), which also gave the harmonic vibrations. That used x2c-TZVPPall on C and H, and the energies' basis on other atoms.", "energies": "Single points on those structures, each with a search for lower electronic states, in x2c-TZVPPall (quadruple zeta from K on) with added diffuse functions, and with no counterpoise correction. Open shells are unrestricted, and so is a singlet where that lowers it. Each species has the spin that is lowest in ωB97M-V, which is the main method. ωB97M(2) is a double hybrid.", "CCSD(T)": "On restricted Hartree–Fock orbitals, in x2c-TZVPPall, plus MP2's change on going to x2c-QZVPPall with added diffuse functions. Hf to Hg instead have cc-pwCVTZ-PP and cc-pwCVQZ-PP, with core potentials. The valence is correlated, with any shells just under it, and the rest is frozen. It isn't extrapolated to a complete basis.", "thermal_terms": "An ideal gas at 1 bar, of rigid rotors with PBE0-D3(BJ)'s unscaled harmonic vibrations. The entropy of modes under about 100 cm⁻¹ is damped by Grimme's formula. Only one conformer counts, so entropies and free energies of floppy molecules are rough. All the methods share these terms, and the spin–orbit shift.", "charges_and_bond_orders": "Intrinsic charges and spin populations come from the DFT code's own form of intrinsic atomic orbitals, and bond orders are Wiberg–Mayer indices in similar orbitals.", "spin_orbit_coupling": "Its shift is that of self-consistent two-component PBE0, in a triple-zeta basis with spin–orbit core potentials on heavy atoms. A light degenerate radical has its first-order lowering instead, and a free F, Cl or Br atom has its hydride's shift plus that lowering (an atom's from the DFT code's built-in PBE atom)."}, "check_against_measurements": "This reaction counts as unchecked, as the check had too few cases like it. On 36 measured main-group bond enthalpies (nearly all to H, halogens or alkyls, and none of them to Ga or In), ωB97M-V is off by a mean of 10 kJ/mol (3.1%), and passes the marks that were set beforehand.", "check_of_the_search": "Of 139 random reactions that were searched again, with 2.5 times the effort and other random starts, 0 of 263 species and 2 of 32 saddles came out over 4 kJ/mol lower. The largest fall in a barrier was 41 kJ/mol (13%). The reaction enthalpies moved by a mean of 0.1 kJ/mol (0.04%). That leaves out 1 whose repeat hadn't ended.", "products_less_reactants": {"enthalpy_at_298_K_kJ_per_mol": {"ωB97M-V": 297.2, "PBE0-D3(BJ)": 276.5, "r²SCAN-D4": 265.0, "ωB97M(2)": 309.4, "CCSD(T)": 315.8}, "agreement": "The 5 values agree on its sign. They span 51 kJ/mol, or 17% of ωB97M-V's.", "its_parts_kJ_per_mol": {"ωB97M-V electronic energy": 313.3, "spin–orbit shift": -0.9, "PBE0-D3(BJ) zero-point energy": -16.7, "heating to 298 K": 1.5}, "PBE0-D3(BJ)_entropy_at_298_K_J_per_mol_K": 173, "ωB97M-V_Gibbs_energy_at_1_bar_kJ_per_mol": {"298 K": 246, "500 K": 208, "700 K": 171}, "D3(BJ)_dispersion's_part_of_PBE0's_value_kJ_per_mol": 8.7}, "the_broken_bond_in_PBE0-D3(BJ)": {"ligand": "OMe", "distances_Å": {"Sn–O": 1.945}, "bond_order": 0.73, "relaxed_force_constant_N_per_m": 335, "ligand's_intrinsic_charge_e": -0.47, "ligand's_Bader_charge_e": -0.62, "electronic_energy_to_part_the_unrelaxed_fragments_kJ_per_mol": 315, "their_relaxation_afterwards_kJ_per_mol": {"the rest": -17, "the ligand": -6}}, "ceilings_on_the_rate": {"method": "A rough ceiling, as no path was searched: the equilibrium constant, times the rate at which the two products would rejoin if every collision of hard spheres 5 Å across did so, and at most kT/h. A barrier to rejoining, a change of spin or the need to line up makes the real rate lower, perhaps by powers of ten. It's the forward rate alone, in the high-pressure limit, so a small molecule at a reactor's pressure can be far slower, and a surface far faster. The rates aren't checked against measurements, and an error of 10 kJ/mol changes one 8-fold at 300 °C. The methods share their entropies, whose error can be tenfold too, and isn't in the spread.", "200 °C": {"log10_of_the_rate_per_s": {"ωB97M-V": -13.7, "PBE0-D3(BJ)": -11.4, "r²SCAN-D4": -10.1, "ωB97M(2)": -15.0, "CCSD(T)": -15.7}, "spread_across_methods_in_powers_of_ten": 5.6, "in_ωB97M-V": {"set_by": "the products' parting", "ΔH_kJ_per_mol": 296, "log10_of_the_prefactor_of_exp(−ΔH/RT)_per_s": 19.0}}, "300 °C": {"log10_of_the_rate_per_s": {"ωB97M-V": -7.9, "PBE0-D3(BJ)": -6.0, "r²SCAN-D4": -5.0, "ωB97M(2)": -9.0, "CCSD(T)": -9.6}, "spread_across_methods_in_powers_of_ten": 4.6, "in_ωB97M-V": {"set_by": "the products' parting", "ΔH_kJ_per_mol": 295, "log10_of_the_prefactor_of_exp(−ΔH/RT)_per_s": 19.0}}, "400 °C": {"log10_of_the_rate_per_s": {"ωB97M-V": -3.9, "PBE0-D3(BJ)": -2.3, "r²SCAN-D4": -1.4, "ωB97M(2)": -4.8, "CCSD(T)": -5.3}, "spread_across_methods_in_powers_of_ten": 3.9, "in_ωB97M-V": {"set_by": "the products' parting", "ΔH_kJ_per_mol": 294, "log10_of_the_prefactor_of_exp(−ΔH/RT)_per_s": 19.0}}}, "species": [{"species": "Sn(OMe)4", "name": "tetramethoxotin", "formula": "C4H12O4Sn", "spin": "singlet", "starts_relaxed": {"by the learned potential": 32, "by DFT, until clearly higher": 3}, "in_PBE0-D3(BJ)": {"bonds_to_the_centre": [{"ligand": "OMe", "count": 4, "distances_Å": {"Sn–O": 1.945}, "bond_order": 0.73, "relaxed_force_constant_N_per_m": 335, "ligand's_intrinsic_charge_e": -0.47}], "angles_degrees": {"O–Sn–O": [106, 107, 116]}, "centre's_charge_e": {"intrinsic": 1.86, "Bader": 2.47}, "dipole_moment_D": 0.05, "highest_filled_level_eV": -7.98, "orbital_gap_eV": 6.52, "zero_point_energy_kJ_per_mol": 436.4, "entropy_at_298_K_J_per_mol_K": 518, "strongest_harmonic_infrared_bands_[cm⁻¹,km/mol]": [[582, 151], [1099, 891], [3011, 308], [3076, 120], [3103, 100]], "atoms_Å": "Sn 0.000 0.000 0.000; C -1.207 -0.111 2.669; O -0.446 -0.816 1.708; H -1.208 -0.703 3.587; H -0.783 0.872 2.894; H -2.246 0.023 2.348; C -1.824 -1.088 -2.020; O -1.445 0.068 -1.300; H -0.976 -1.560 -2.526; H -2.300 -1.834 -1.373; H -2.549 -0.782 -2.777; C 2.430 -1.641 0.018; O 1.400 -1.098 -0.785; H 3.112 -0.867 0.385; H 3.003 -2.332 -0.605; H 2.038 -2.195 0.876; C 0.549 2.802 -0.664; O 0.484 1.846 0.376; H 1.408 2.630 -1.322; H -0.359 2.816 -1.274; H 0.667 3.785 -0.201"}}, {"species": "Sn(OMe)3", "name": "trimethoxotin", "formula": "C3H9O3Sn", "spin": "doublet", "⟨S²⟩_in_ωB97M-V": 0.758, "starts_relaxed": {"by the learned potential": 32, "by DFT, until clearly higher": 3}, "in_PBE0-D3(BJ)": {"bonds_to_the_centre": [{"ligand": "OMe", "count": 3, "distances_Å": {"Sn–O": 1.978}, "bond_order": 0.77, "relaxed_force_constant_N_per_m": 265, "ligand's_intrinsic_charge_e": -0.44}], "angles_degrees": {"O–Sn–O": [104]}, "centre's_charge_e": {"intrinsic": 1.32, "Bader": 1.77}, "centre's_intrinsic_spin_population": 0.51, "dipole_moment_D": 1.25, "highest_filled_level_eV": -6.6, "orbital_gap_eV": 2.72, "zero_point_energy_kJ_per_mol": 324.3, "entropy_at_298_K_J_per_mol_K": 457, "strongest_harmonic_infrared_bands_[cm⁻¹,km/mol]": [[522, 134], [1093, 510], [3003, 284], [3067, 101], [3088, 53]], "atoms_Å": "Sn 0.000 0.000 0.000; C -2.738 -0.532 -1.035; O -1.878 -0.614 0.077; H -3.759 -0.685 -0.676; H -2.691 0.444 -1.530; H -2.525 -1.310 -1.777; C 0.822 2.752 -0.779; O -0.105 1.713 -0.984; H 1.784 2.545 -1.261; H 1.001 2.952 0.282; H 0.411 3.657 -1.234; C -0.016 -0.218 2.967; O 0.393 0.549 1.859; H 0.085 0.408 3.858; H 0.613 -1.104 3.108; H -1.060 -0.539 2.891"}}, {"species": "OMe", "name": "methoxyl radical", "formula": "CH3O", "smiles": "C[O]", "spin": "doublet", "⟨S²⟩_in_ωB97M-V": 0.754}], "run_times": ["search over shapes, conformers and spins, with the learned potential OrbMol-v2, 3 runs (5 to 21 atoms): 16 to 147 s each on 4 vCPUs (AMD EPYC).", "PBE0-D3(BJ) relaxations and vibrations, in the DFT code, 2 runs (16 to 21 atoms): 395 to 501 s each on 8 vCPUs (AMD EPYC).", "single points in four functionals, with PBE0's charges and bond orders, in the DFT code, 2 runs (16 to 21 atoms): 79 to 138 s each on 8 vCPUs (AMD EPYC).", "PBE0-D3(BJ) relaxations and vibrations, in the DFT code (5 atoms): 26 s on 4 vCPUs (AMD EPYC).", "single points in four functionals, with PBE0's charges and bond orders, in the DFT code (5 atoms): 17 s on 4 vCPUs (AMD EPYC).", "PBE0 single points without and with spin–orbit coupling, in the DFT code (21 atoms): 17 s on 8 vCPUs (AMD EPYC).", "CCSD(T) in a triple-zeta basis, and MP2 in a quadruple-zeta one, in the DFT code, 2 runs (16 to 21 atoms): 672 to 685 s each on 32 vCPUs (AMD EPYC).", "PBE0 single points without and with spin–orbit coupling, in the DFT code, 2 runs (5 to 16 atoms): 7 to 123 s each on 4 vCPUs (AMD EPYC).", "CCSD(T) in a triple-zeta basis, and MP2 in a quadruple-zeta one, in the DFT code, in which at least one calculation stopped for want of memory (16 atoms): 111 s on 16 vCPUs (AMD EPYC).", "CCSD(T) in a triple-zeta basis, and MP2 in a quadruple-zeta one, in the DFT code (5 atoms): 16 s on 4 vCPUs (AMD EPYC).", "PBE0-D3(BJ) single points of the two unrelaxed fragments, in the DFT code (16 atoms): 10 s on 8 vCPUs (AMD EPYC)."]}